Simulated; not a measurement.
{"formula": "Ti5Ge3", "space_group": "P6_3/mcm", "property": "relaxed structure and ground state", "method": {"name": "BLYP", "program": "dft", "in_general": "The crystal is relaxed with density functional theory in a plane-wave PAW code, using BLYP, a GGA functional, with spin. DFT starts from a learned potential's guess (PET-MAD or PET-OMat) where that lies near the starting structure, and from the starting structure too where the guess goes far. A few collinear magnetic orders are tried wherever a moment survives, and the relaxation keeps the starting symmetry unless such an order lowers it. All this is at 0 K, for perfectly ordered crystals, without zero-point energy, spin–orbit coupling, a Hubbard U or long-range dispersion forces."}, "values": {"volume_Å3_per_atom": 16.9, "density_g_per_cm3": 5.62, "formation_energy_eV_per_atom": -0.548, "band_gap_eV": 0.0, "magnetic_order": "none"}, "structure": {"cell": {"a": 7.677, "c": 5.297}, "sites": [["Ti", "4d", "1/3", "2/3", 0], ["Ti", "6g", 0.2523, 0, 0.25], ["Ge", "6g", 0.6138, 0, 0.25]], "relaxed_in": "BLYP", "starting_structure": "a measured one from the Crystallography Open Database", "before_relaxation": {"space_group": "P6_3/mcm", "cell": {"a": 7.537, "c": 5.223}, "sites": [["Ti", "4d", "1/3", "2/3", 0], ["Ti", "6g", 0.23, 0, 0.25], ["Ge", "6g", 0.6, 0, 0.25]]}}, "measured": ["Measured at an unlisted temperature: a = 7.537 Å and c = 5.223 Å (Journal of Metals 3, 772, 1951; COD 1539020). The relaxed volume is 5.2% larger. In the measured cell, the relaxed fractional coordinates put every atom within 0.17 Å of its measured place."], "notes_on_the_results": {"notes": ["Relaxed Ti₅Ge₃: space group P6_3/mcm, 16 atoms in the primitive cell, 16.90 Å³ per atom, 5.62 g/cm³", "Neighbours: Ti1 has 8 Ti (2 at 2.65 and 6 at 3.21 Å) and 6 Ge at 2.73 Å. Ti2 has 5 Ge (2 at 2.61, 1 at 2.77 and 2 at 2.84 Å) and 10 Ti (4 at 3.21, 4 at 3.28 and 2 at 3.36 Å). Ge has 9 Ti at 2.61 to 2.84 Å. The shortest Ge–Ge distance is 3.17 Å.", "Formation energy: −0.548 eV per atom, from hcp Ti (space group P6_3/mmc) and Ge (space group Fd-3m).", "Magnetism: no moments. No lower state came from starting with parallel or opposed spins.", "Band gap (BLYP): none, so it is a metal. The density of states at the Fermi level, averaged over about 0.1 eV, is 0.72 per eV per atom."]}, "run_times": {"this_calculation": ["BLYP single point, 10 runs (16 atoms): from 5 s (175 k-points, light settings) to 75 s (175 k-points, spin-polarised, light settings) on 4 vCPUs, summing to 6.7 min.", "BLYP single point (16 atoms, 175 k-points, spin-polarised, light settings): 30 s on 16 vCPUs (AMD EPYC).", "BLYP relaxation (16 atoms, 175 k-points, 5 steps): 28 s on 4 vCPUs (AMD EPYC).", "BLYP single point with band energies (16 atoms, 200 k-points, bands at 104 k-points): 23 s on 16 vCPUs (Intel Xeon).", "Together these used 43 vCPU-minutes."]}}